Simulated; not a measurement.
{"formula": "Ca4Al6O12(SO4)", "space_group": "I-4", "property": "large polarons", "method": {"name": "r²SCAN, by Fröhlich's model and Feynman's solution of it, from the band masses, the Born charges and the vibrations at Γ", "program": "dft", "known_error": "In our tests on six simple semiconductors and halides, the electrons' coupling lay within 20% of the value that follows from measurements in five (listed by Devreese, arXiv:cond-mat/0004497) and was half of it in CuCl (whose measured phonon we took from memory), and holes, edges of d or f bands and compounds of Pb, Bi or Po weren't tested."}, "notes": ["Masses are in electron masses, at the polar phonons' energy from each band edge, and α is the Fröhlich coupling. The model leaves out short-range forces, which can trap a carrier whatever its α.", "Here k is in the reciprocal vectors of the cell that is given.", "The remaining notes are on the crystal's structure and ground state.", "The gap in r²SCAN is typically 20 to 30% too narrow, by our tests."], "values": {"electron_frohlich_coupling": 3.42, "electron_polaron_binding_meV": 182, "electron_polaron_mass_m_e": 1.1, "hole_frohlich_coupling": null, "hole_polaron_binding_meV": null, "hole_polaron_mass_m_e": null, "mean_longitudinal_polar_phonon_meV": 51}, "structure": {"cell": {"a": 9.232, "c": 9.31}, "sites": [["Ca", "8g", 0.2032, 0.2689, 0.0317], ["Al", "2a", 0, 0, 0], ["Al", "2b", 0, 0, 0.5], ["Al", "8g", 0.0131, 0.2489, 0.7458], ["S", "2c", 0, 0.5, 0.25], ["O", "8g", 0.0156, 0.3697, 0.1585], ["O", "8g", 0.0283, 0.841, 0.9057], ["O", "8g", 0.0701, 0.1474, 0.5978], ["O", "8g", 0.1477, 0.663, 0.7008]], "relaxed_in": "r²SCAN", "starting_structure": "a calculated one from the Alexandria database"}, "ground_state": {"method": "r²SCAN", "program": "dft", "energy_above_hull_meV_per_atom": 18, "magnetic_order": "none"}, "notes_on_the_results": {"notes": ["ε∞ is 2.47 and ε₀ is 7.29, and 1/ε∞ − 1/ε₀, as a mean over directions, is 0.267. The longitudinal polar modes that screen most lie between 13 and 142 meV. One mean stands for them only roughly.", "Electrons, at Γ: the conductivity mass is 0.51, and α uses ⟨√m⟩² = 0.51. Summed over the polar modes, α is 3.42, and with a mean phonon of 51 meV the length √(ħ/2mω) is 12.1 Å. The polaron is bound by 182 meV, and its mass is 1.1.", "Holes, at Γ: the conductivity mass is 13, and α uses ⟨√m⟩² = 14. Summed over the polar modes, α is 17.68, and with a mean phonon of 51 meV the length √(ħ/2mω) is 2.3 Å. The polaron is bound by 1820 meV, and its mass is 23000. The polaron's binding and mass are unsure, since so strongly coupled a carrier may well trap itself and hop, which a large polaron's model doesn't describe. None of these numbers for the holes counts as a value, since in r²SCAN another valley at the zone-boundary point k = (0, 0, 1), or a flat stretch of the band, lies within 0.05 eV of their edge, and the model leaves that out.", "The remaining notes are on the crystal's structure and ground state.", "Another structure of this formula, one from the Materials Project in space group Aem2, lies 8 meV per atom below the crystal."]}, "run_times": {"this_property": ["r²SCAN DFPT Γ-point phonons, permittivity and Born charges with their ground state (27 atoms, 3×3×3 k-mesh, further k-points of its own for the field's response): 2.0 min on 16 vCPUs (Intel Xeon).", "r²SCAN single point with band energies (27 atoms, 3×3×3 k-mesh, bands at 49 k-points): 25 s on 16 vCPUs (Intel Xeon).", "r²SCAN single point with band energies, 3 runs (27 atoms, 3×3×3 k-mesh, bands at 3 k-points): 11 to 14 s each on 4 vCPUs (AMD EPYC), summing to 38 s.", "Together these used 42 vCPU-minutes."]}}